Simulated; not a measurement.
{"formula": "ThPo2Br2", "space_group": "C2/m", "property": "lattice thermal conductivity", "of": {"temperature_K": 300}, "method": {"name": "the phonons' Boltzmann equation with three-phonon, four-phonon and isotope scattering but none by electrons, and wave-like tunnelling between branches, on forces from r²SCAN+rVV10", "program": "The DFT code, phono3py 4.13 and FourPhonon 1.3, with our own scripts for the force constants", "known_error": "In our test on six metals, against the lattice's part in published calculations that have the electrons' scattering, three came within 15% and three were about 2 to 4 times too high, and four carbides and nitrides that we checked for their high values were 4 to 9 times too high."}, "notes": ["The crystal is taken as perfectly ordered, and any mixing of its elements on one kind of site, as in a solid solution, would usually lower the conductivity, and greatly if their masses differ widely.", "The conductivity is a mean over directions, for the perfect lattice as it is at 0 K, whether or not that survives to this temperature.", "The force constants were fitted to the forces in 142 randomly displaced supercells, without the long-range forces of Born charges, which need a gap.", "The strongest bonds set the cubic forces' share, which says little of a loosely held atom.", "The carriers' medians are weighted by the heat that each mode carries, and that of the free path needn't be the product of the other two. These medians follow whichever modes still carry the heat, so more scattering can raise them.", "The carriers' speed along a direction is only its part that way, and the figures that name no direction are of the mean.", "Branches are counted from the lowest at each wavevector.", "The phonons' mesh has 990 wavevectors, and a listed mode's share of the heat is that of all its equivalent wavevectors together. The modes nearest Γ also stand for the longer waves that the mesh misses, so their shares, and those of the lowest frequencies, depend on the mesh.", "Tunnelling between branches is in the conductivity, and is left out of the shares of the heat and of the medians.", "An element's sites are numbered in the order in which the structure lists them.", "The heat capacity and the diffusivity too are the vibrations' alone.", "The supercells' electrons are smeared by 0.2 eV, which weakens any anomaly that comes from the Fermi surface.", "Po is taken as one isotope, and the defects that radioactive decay leaves in a real crystal, which lower its conductivity, are left out.", "Wavevectors q are in the reciprocal axes of the conventional cell.", "The vibrations are calculated without spin–orbit coupling, which can shift them with such heavy atoms.", "The remaining notes are on the crystal's structure and ground state.", "Nearly all the compounds of Po from which the hull is built are copies of like elements' compounds, so a missing competing phase is likelier than usual."], "caution": "The crystal's structure or ground state is in some doubt; see the notes after the results.", "values": {"conductivity_W_per_m_K": 0.98, "conductivity_by_axis_W_per_m_K": {"a": 1.2, "b": 1.0, "c": 0.97}, "principal_conductivities_W_per_m_K": [0.56, 1.0, 1.3], "isotopically_pure_conductivity_W_per_m_K": 0.98, "conductivity_in_100_nm_grains_W_per_m_K": 0.73, "conductivity_by_axis_within_one_100_nm_grain_W_per_m_K": {"a": 0.97, "b": 0.69, "c": 0.75}, "frequency_below_which_heat_is_carried_in_100_nm_grains_cm-1": {"50%": 26, "90%": 68}, "percent_of_heat_by_the_lowest_three_branches_in_100_nm_grains": 69, "lattice_thermal_diffusivity_mm2_per_s": 0.86, "isochoric_heat_capacity_MJ_per_m3_K": 1.14, "heat_carriers": {"median_free_path_nm": 20, "median_speed_km_per_s": 1.2, "median_lifetime_ps": 15, "percent_of_heat_capacity_that_carries_half_the_heat": 1.3}, "heat_carriers_along_the_best_direction": {"median_speed_km_per_s": 1.0, "median_lifetime_ps": 11, "percent_of_heat_capacity_that_carries_half_the_heat": 1.2}, "heat_carriers_along_the_worst_direction": {"median_speed_km_per_s": 0.72, "median_lifetime_ps": 12, "percent_of_heat_capacity_that_carries_half_the_heat": 1.0}, "frequency_below_which_heat_is_carried_cm-1": {"50%": 22, "90%": 59}, "percent_of_heat_by_frequency_cm-1": {"0 to 10": 12, "10 to 20": 34, "20 to 30": 22, "30 to 40": 11, "40 to 50": 8, "50 to 60": 4, "60 to 70": 3, "70 to 80": 2, "over 80": 5}, "percent_of_heat_by_branch": {"1": 24, "2": 24, "3": 29, "4": 4, "5": 4, "6": 2, "7 to 30": 13}, "modes_that_carry_the_most_heat": [{"branch": 3, "at": "q = (0, 1/5, 0)", "equivalent_wavevectors": 2, "frequency_cm-1": 12, "speed_km_per_s": 2.6, "lifetime_ps": 160, "percent_of_heat": 5.0}, {"branch": 3, "at": "q = (1/11, 1/5, 0)", "equivalent_wavevectors": 4, "frequency_cm-1": 16, "speed_km_per_s": 2.5, "lifetime_ps": 41, "percent_of_heat": 2.0}, {"branch": 3, "at": "q = (1/11, 0, 0)", "equivalent_wavevectors": 2, "frequency_cm-1": 10, "speed_km_per_s": 2.6, "lifetime_ps": 64, "percent_of_heat": 1.9}, {"branch": 3, "at": "q = (0, 1/5, 1/9)", "equivalent_wavevectors": 4, "frequency_cm-1": 15, "speed_km_per_s": 2.1, "lifetime_ps": 42, "percent_of_heat": 1.5}, {"branch": 2, "at": "q = (1/11, 1/5, −1/9)", "equivalent_wavevectors": 4, "frequency_cm-1": 12, "speed_km_per_s": 1.7, "lifetime_ps": 56, "percent_of_heat": 1.4}, {"branch": 2, "at": "q = (1/11, 1/5, 0)", "equivalent_wavevectors": 4, "frequency_cm-1": 9, "speed_km_per_s": 1.8, "lifetime_ps": 52, "percent_of_heat": 1.3}, {"branch": 2, "at": "q = (1/11, 0, −1/9)", "equivalent_wavevectors": 2, "frequency_cm-1": 8, "speed_km_per_s": 1.3, "lifetime_ps": 140, "percent_of_heat": 1.2}, {"branch": 2, "at": "q = (0, 1/5, 1/9)", "equivalent_wavevectors": 4, "frequency_cm-1": 12, "speed_km_per_s": 1.9, "lifetime_ps": 40, "percent_of_heat": 1.2}], "heat_capacity_weighted_anharmonic_linewidth_percent_of_frequency": 2.5, "cubic_forces_at_classical_thermal_displacements_percent_of_harmonic": 22, "four_phonon_percent_of_heat_carrying_phonons_scattering": 8, "tunnelling_percent_of_conductivity": 7}, "structure": {"cell": {"a": 7.332, "b": 14.376, "c": 7.466, "beta": 114.8}, "sites": [["Th", "4g", 0, 0.1485, 0], ["Po", "4i", 0.1363, 0, 0.3763], ["Po", "4i", 0.3806, 0, 0.1359], ["Br", "8j", 0.2082, 0.216, 0.751]], "relaxed_in": "r²SCAN+rVV10", "starting_structure": "a guess, made by putting other elements into another crystal's structure, with its cell estimated from like compounds, by learned potentials and a fit to DFT's volumes"}, "ground_state": {"method": "r²SCAN+rVV10", "program": "dft", "energy_above_hull_meV_per_atom": 24, "magnetic_order": "none"}, "notes_on_the_results": {"notes": ["The direction of the lowest principal value lies 22° from the normal to a and b.", "In r²SCAN+rVV10 the crystal has no gap, or one of under 0.1 eV. Heat that electrons carry, which is most of a good metal's, is left out, and so is their scattering of phonons. In our test, InAs, InSb and black phosphorus, whose calculated gaps are under 0.1 eV, came within 13% of their measured conductivities. Cu, TiC and θ-TaN came within 15% of the lattice's part in published calculations that have that scattering, but W was 4 times as high. Al was about 2 to 3.5 times as high as published even without it. TiN, HfN, TaC and NbC, which were checked for their high values, were 4 to 9 times as high as published lattice parts.", "The conductivity would be 9% higher without four-phonon scattering, and 1% lower in the relaxation-time approximation.", "Our own correction for the longest sound waves, which phono3py's mesh samples poorly, gives 11% of the conductivity.", "The grains' walls are taken to scatter every phonon. The conductivity in grains includes 0.07 W/(m K) of tunnelling, which was calculated again with the walls' scattering added to the modes' widths. The values by axis within one grain include tunnelling.", "Tunnelling isn't calculated again for the mean values without four-phonon scattering and with one isotope of each element, but is held at 0.07 W/(m K).", "By the fitted force constants, the lowest optical mode at Γ is 43 cm⁻¹, with 48% of its kinetic energy on Po (32% on Po1 and 16% on Po2) and 45% on Br; and the lowest mode of the waves that double the cell, at q = (0, 0, 1/2), is 17 cm⁻¹, moving the atoms mostly along b, with 50% of its kinetic energy on Po (29% on Po2 and 20% on Po1), 30% on Th and 20% on Br. Under 40 cm⁻¹ the fit can be off by tens of cm⁻¹, and can hide a weak instability. A mode can be low because its atoms are heavy, so these shares needn't show which atom is held most loosely.", "A separate calculation of its harmonic spectrum, by frozen waves, found no imaginary mode at its own wavevectors.", "The remaining notes are on the crystal's structure and ground state.", "The crystal's strongest bonds, judged by their lengths, formed layers before its relaxation, and now form a three-dimensional network.", "Spin–orbit coupling takes the ground state's density of states at the Fermi level from 0.21 to 0.28 per eV per atom."]}, "run_times": {"this_property": ["Drawing of randomly displaced supercells: 1 s on 4 vCPUs (Intel Xeon).", "r²SCAN+rVV10 single point, 146 runs: from 31 s (30 atoms, 12 k-points) to 10 min (50 atoms, 12 k-points) on 16 vCPUs, summing to 5.9 h.", "phono3py and FourPhonon, phonon Boltzmann transport with three-phonon scattering and randomly sampled four-phonon processes, after a fit of force constants to given forces (10 atoms, 990 three-phonon q-points): 5.0 min on 16 vCPUs (Intel Xeon).", "Together these used 96 vCPU-hours."]}}